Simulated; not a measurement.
{"formula": "GdTcSi", "space_group": "P4/nmm", "property": "relaxed structure and formation energy", "method": {"name": "r²SCAN", "program": "dft", "known_error": "On alloys and other crystals with few anions or none in our tests, it missed measured formation enthalpies by 0.05 eV per atom and volumes by 1.5% on average. Its competing phases and elements may have used any of our builds. Put on one zero, their energies agreed within 0.13 meV per atom in nine of ten, but about one magnetic run in fifty ended in another state."}, "notes": ["A learned potential took the relaxation's first steps, and DFT finished it. No distortion of lower symmetry was looked for, except any that an order of spins or orbitals brings, so the crystal may be unstable against one.", "The hull is built from a list of measured and predicted phases of these elements, in the same method. Most of those were relaxed by a learned potential and then loosely by DFT, which in a few left the potential's cell as it was.", "In our tests the cohesive energies of 22 transition metals missed by 0.4 eV per atom on average, and a compound carries its elements' errors in proportion.", "The density takes Tc's mass number as 98.", "The states at the Fermi level are averaged over about 0.1 eV.", "The formation energy is relative to ferromagnetic hcp Gd, hcp Tc and diamond Si.", "Our list of phases has no other structure of this formula, so none was compared.", "Technetium has no stable isotope, so this crystal is radioactive.", "r²SCAN can choose the wrong magnetic order in a metal."], "values": {"formation_energy_eV_per_atom": -0.61, "energy_above_hull_meV_per_atom": 39, "cohesive_energy_eV_per_atom": 5.59, "band_gap_eV": 0.0, "states_at_fermi_level_per_eV_per_atom": 0.51, "unenhanced_sommerfeld_coefficient_mJ_per_K2_per_mol_of_atoms": 1.21, "density_g_per_cm3": 7.77, "volume_Å3_per_atom": 20.16, "magnetic_order": "antiferromagnetic", "kind_of_order_is_decided_in_this_method": true, "net_moment_μB_per_formula_unit": 0.0, "dimensions_of_bonding": 3, "is_polar": false, "nearest_neighbours_Å": {"Tc–Si": 2.46, "Gd–Tc": 2.95}, "neighbours": {"Gd": "4 Tc at 2.95 Å and 6 Si (1 at 3.13, 4 at 3.20 and 1 at 3.24 Å)", "Tc": "4 Si at 2.46 Å, 4 Gd at 2.95 Å and 4 Tc at 3.08 Å", "Si": "4 Tc at 2.46 Å and 6 Gd (1 at 3.13, 4 at 3.20 and 1 at 3.24 Å)"}, "shortest_distances_of_other_pairs_Å": {"Si–Si": 3.84, "Gd–Gd": 3.9}, "lowest_mixture_of_other_formulas": [{"formula": "GdTc4Si2", "space_group": "P4_2/mnm", "share_of_atoms": 0.518, "formation_energy_eV_per_atom": -0.568, "structure_is_by_analogy": true}, {"formula": "Gd5Si3", "space_group": "I4/mcm", "share_of_atoms": 0.296, "formation_energy_eV_per_atom": -0.737, "structure_is_by_analogy": true}, {"formula": "Gd2TcSi2", "space_group": "C2/m", "share_of_atoms": 0.185, "formation_energy_eV_per_atom": -0.736, "structure_is_by_analogy": true}], "energy_above_that_mixture_meV_per_atom": 39}, "structure": {"origin_choice": 2, "cell": {"a": 4.358, "c": 6.37}, "sites": [["Gd", "2c", 0.25, 0.25, 0.3122], ["Tc", "2a", 0.75, 0.25, 0], ["Si", "2c", 0.25, 0.25, 0.8207]], "relaxed_in": "r²SCAN", "before_relaxation": {"source": "a guess, made by putting other elements into another crystal's structure, and relaxing or resizing it with learned potentials", "space_group": "P4/nmm", "origin_choice": 2, "cell": {"a": 4.327, "c": 6.522}, "sites": [["Gd", "2c", 0.25, 0.25, 0.3129], ["Tc", "2a", 0.75, 0.25, 0], ["Si", "2c", 0.25, 0.25, 0.8211]]}}, "notes_on_the_results": {"notes": ["The Gd₅Si₃ in the mixture lies 9 meV per atom below a measured form, which is in space group P6_3/mcm (COD 1533596).", "The relaxed crystal is itself among the listed phases, one built by analogy with a form of GdRuSi."]}, "run_times": {"relaxation_and_ground_state": ["The learned potential PET-OMat, first guess at the structure, which DFT may not use (6 atoms): 9 s on 4 vCPUs (AMD EPYC).", "r²SCAN single point, 9 runs (spin-polarised): from 5 s (6 atoms, 72 k-points) to 13 s (6 atoms, 768 k-points) on 4 vCPUs (AMD EPYC), summing to 90 s.", "r²SCAN single point, 3 runs (12 atoms, spin-polarised): from 12 s (384 k-points) to 15 s (128 k-points, light settings) on 16 vCPUs (Intel Xeon), summing to 41 s.", "r²SCAN relaxation, 2 runs (spin-polarised): 7 s (6 atoms, 294 k-points, 6 steps) and 38 s (12 atoms, 144 k-points, 5 steps) on 16 vCPUs.", "r²SCAN single point with band energies (12 atoms, 384 k-points, bands at 111 k-points, spin-polarised): 32 s on 16 vCPUs (Intel Xeon).", "Together these used 38 vCPU-minutes."]}}